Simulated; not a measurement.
{"formula": "C7H5Br2NS", "space_group": "P2_1/c", "property": "refractive index and optical absorption", "method": {"name": "r²SCAN+rVV10 by independent particles, moved to HSE06's gap, without excitons, local fields, phonons or spin–orbit coupling", "program": "dft", "known_error": "In our tests on three crystals of molecules or rare-gas atoms the refractive index was 6 to 9% too high, partly because their relaxed cells are denser than the measured ones."}, "notes": ["Local fields, which are strong in a molecule or a molecular ion, would lower the index most along its bonds, and can halve the birefringence.", "The onsets rest on HSE06's gap, which is too narrow in such crystals, and leave out excitons, which lower a real edge and so take back much of that error, or reverse it. In our two tests, that gap lay 0.3 and 0.4 eV above the measured edge of absorption.", "The remaining notes are on the crystal's structure and ground state.", "In a crystal of molecules, the gap in r²SCAN+rVV10 was typically 35 to 45% narrower than by G₀W₀ in our tests."], "values": {"refractive_index_at_long_wavelengths": 1.9, "electronic_permittivity": 3.6, "refractive_index_at_589_nm": 1.97, "refractive_index_at_589_nm_by_polarisation": {"along b": 1.81, "at 20° from c": 1.9, "at 29° from a": 2.17}, "birefringence_at_long_wavelengths": 0.299, "birefringence_at_589_nm": 0.365, "abbe_number": 17, "onset_of_direct_absorption_at_1_per_μm_eV": 3.92, "onset_above_band_gap_eV": 0.11, "onset_of_direct_absorption_at_10_per_μm_eV": 4.22, "direct_absorption_at_589_nm_per_μm": 0, "efficiency_of_an_ideal_solar_cell_0.5_μm_thick_by_direct_absorption_percent": 0.1}, "structure": {"cell": {"a": 7.847, "b": 7.905, "c": 14.184, "beta": 99.6}, "sites": [["C", "4e", 0.0211, 0.08, 0.364], ["C", "4e", 0.0477, 0.2086, 0.0211], ["C", "4e", 0.1137, 0.7491, 0.0294], ["C", "4e", 0.1309, 0.6463, 0.111], ["C", "4e", 0.1831, 0.1188, 0.4145], ["C", "4e", 0.1953, 0.2274, 0.4921], ["C", "4e", 0.3989, 0.7318, 0.2064], ["H", "4e", 0.0568, 0.129, 0.0839], ["H", "4e", 0.2974, 0.0666, 0.392], ["H", "4e", 0.3211, 0.2396, 0.0314], ["H", "4e", 0.3215, 0.0132, 0.6872], ["H", "4e", 0.3548, 0.6396, 0.6884], ["N", "4e", 0.2919, 0.6104, 0.1676], ["S", "4e", 0.4151, 0.2014, 0.2218], ["Br", "4e", -0.0043, 0.0665, 0.7424], ["Br", "4e", 0.3112, 0.6766, 0.4799]], "relaxed_in": "r²SCAN+rVV10", "starting_structure": "a measured one from the Crystallography Open Database"}, "ground_state": {"method": "r²SCAN+rVV10", "program": "dft", "energy_above_hull_meV_per_atom": 305, "magnetic_order": "none"}, "notes_on_the_results": {"notes": ["Every transition is moved up by 0.85 eV, which makes the least direct gap 3.82 eV, as in HSE06. That is also its band gap.", "The transition across r²SCAN+rVV10's least direct gap, at Γ, is forbidden or nearly so: its Kane energy 2|p|²/m is under 0.01 eV. The first transition at that point whose mean Kane energy is 1 eV or more lies 0.51 eV higher.", "Some polarisation reaches 1 per μm at 3.89 eV, and at 4.28 eV all of them do, a spread of 0.39 eV. The first polarisation lies at 22° from a and the last along b, 90° apart.", "Up to 11 eV, the mean ε₂, smoothed by 0.1 eV, has peaks of 4.8 at 4.4 eV, 4.0 at 5.7 eV, 3.0 at 8.9 eV and 3.5 at 10.5 eV.", "The remaining notes are on the crystal's structure and ground state.", "Its volume ends 6% smaller than in the measured structure from which it began. The calculation leaves out thermal and zero-point expansion."]}, "run_times": {"this_property": ["HSE06 single point with band energies (64 atoms, 12 k-points, bands at 7 k-points): 52 s on 32 vCPUs (Intel Xeon).", "r²SCAN+rVV10 single point with independent-particle optics (64 atoms, 24 k-points, 12-point k-mesh for the optics, 303 bands, k·p interpolation between the k-points): 44 s on 16 vCPUs (AMD EPYC).", "r²SCAN+rVV10 single point with independent-particle optics (64 atoms, 24 k-points, 1 k-point for the optics, 98 empty bands): 23 s on 16 vCPUs (AMD EPYC).", "Together these used 46 vCPU-minutes."]}}